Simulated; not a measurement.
{"formula": "Cs2Rb5O2Cl3", "space_group": "I4/mmm", "property": "refractive index and optical absorption", "method": {"name": "r²SCAN+rVV10 by independent particles, moved to HSE06's gap, without excitons, local fields, phonons or spin–orbit coupling", "program": "dft", "known_error": "In our tests on 54 crystals with direct gaps over 1.2 eV, it missed the refractive index measured below the gap by 3% on average, while Abbe numbers were about a quarter too high, and absorption near the edge was often only half the measured."}, "notes": ["The onsets share the error of HSE06's gap. In our tests on 150 semiconductors to which it gave 1 to 4 eV, HSE06 missed the measured gap by 0.3 eV on average, and was up to about 1 eV too narrow in ionic ones."], "caution": "Some of these results are doubtful; see the notes after them.", "values": {"refractive_index_at_long_wavelengths": 1.62, "electronic_permittivity": 2.64, "refractive_index_at_589_nm": 1.68, "refractive_index_at_589_nm_by_polarisation": {"across c": 1.65, "along c": 1.76}, "birefringence_at_long_wavelengths": 0.073, "birefringence_at_589_nm": 0.111, "abbe_number": null, "onset_of_direct_absorption_at_1_per_μm_eV": 2.27, "onset_above_band_gap_eV": 0.27, "onset_of_direct_absorption_at_10_per_μm_eV": 5.67, "direct_absorption_at_589_nm_per_μm": 0.44, "efficiency_of_an_ideal_solar_cell_0.5_μm_thick_by_direct_absorption_percent": 13.7}, "structure": {"cell": {"a": 5.377, "c": 27.59}, "sites": [["Cs", "4e", 0, 0, 0.1956], ["Rb", "2a", 0, 0, 0], ["Rb", "8g", 0, 0.5, 0.094], ["O", "4e", 0, 0, 0.0992], ["Cl", "2b", 0, 0, 0.5], ["Cl", "4e", 0, 0, 0.3276]], "relaxed_in": "r²SCAN+rVV10", "starting_structure": "a calculated one from the Alexandria database"}, "ground_state": {"method": "r²SCAN+rVV10", "program": "dft", "energy_above_hull_meV_per_atom": 36, "magnetic_order": "none"}, "notes_on_the_results": {"notes": ["Every transition is moved up by 0.90 eV, which makes the least direct gap 1.99 eV, as in HSE06. That is also its band gap.", "The transition across r²SCAN+rVV10's least direct gap, at Γ, is weak: its Kane energy 2|p|²/m is 0.12 eV, as a mean over polarisations (0.18 across c and 0.00 along c). That is summed over the 2 transitions within about 0.03 eV of the lowest. No transition at that point up to 3.0 eV higher has a mean Kane energy of 1 eV.", "Some polarisation reaches 1 per μm at 2.24 eV, and at 3.73 eV all of them do, a spread of 1.49 eV. By axis, it is first reached at 3.73 eV across c and 2.24 eV along c.", "Up to 9 eV, the mean ε₂, smoothed by 0.1 eV, has a peak of 1.9 at 7.7 eV.", "Light of 589 nm lies above the direct gap, so the index there is the real part of a complex one, which we haven't tested and which can change fast with the wavelength. The mean index rises by 0.0045 from 656 to 486 nm, for an Abbe number of 153.1, which doesn't count, since the crystal absorbs at or near those wavelengths.", "Sunlight (AM1.5G) offers 14.7 mA/cm² above the band gap of 1.99 eV, of which a film 500 nm thick on a mirror, with no reflection at its front, absorbs 8.9. With only the radiative loss of a perfect absorber with that gap, a film's efficiency would be 13.7%.", "The remaining notes are on the crystal's structure and ground state.", "At its size, the gap in r²SCAN+rVV10 is typically 20 to 40% too narrow, by our tests, and can be under half the real one."]}, "run_times": {"this_property": ["HSE06 single point with band energies (12 atoms, 49 k-points, bands at 4 k-points): 14 s on 16 vCPUs (AMD EPYC).", "r²SCAN+rVV10 single point with independent-particle optics (12 atoms, 49 k-points, 117 bands, k·p interpolation between the k-points): 49 s on 4 vCPUs (Intel Xeon).", "r²SCAN+rVV10 single point with independent-particle optics (12 atoms, 49 k-points, 1 k-point for the optics, 21 empty bands): 33 s on 4 vCPUs (Intel Xeon).", "Together these used 9.2 vCPU-minutes."]}}